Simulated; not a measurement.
{"fragment": "O", "formula": "O", "covered_by": "CO*, 10 in the cell, or 9.4 a nm²", "face": "Rh(211)", "about": "Part of a network of reactions for the thermal atomic layer deposition of Rh on itself. The slab was cut from the crystal at rev-vdW-DF2's lattice (a = 3.811 Å), and is 8.4 Å thick, with its lowest 50% of atoms held. It has (111) terraces three atoms wide, between (100) steps. In rev-vdW-DF2's tests of this slab with Cl, CO and an adatom, a finer k-mesh than the energies' moved an energy of adsorption by up to 0.02 eV (1.3%), a wider cell (where the site was the same) by 0.006 eV (0.4%), and more held layers by 0.03 eV (1.7%), where the percentages are of those energies' mean size. The clean slab has no moment in rev-vdW-DF2, but r²SCAN+rVV10 has a magnetic state that is 2 meV an atom lower, which isn't used.", "method": "Plane-wave PAW DFT in our DFT code. rev-vdW-DF2 made the structures and vibrations, from starts that learned potentials proposed, and r²SCAN+rVV10, optB88-vdW and RPBE are single points on those structures. optB88-vdW is close kin to rev-vdW-DF2, so their agreement shows little. RPBE has no dispersion, so it binds large fragments too weakly, to the slab and to each other. A star marks what is adsorbed. Energies are electronic, with no zero-point energy unless they say so. PET-MAD ran with D3 dispersion. The slab is Rh72, with its lowest 36 atoms held, in a cell of 1.07 nm² by 25 Å, with a dipole correction. Its k-mesh is 2×2 shifted for structures and 3×3 for energies, which are extrapolated from a Gaussian smearing of 0.2 eV. Each energy had a search for lower electronic states. rev-vdW-DF2's also tested for a magnet, and the other methods have spin only where it found one. In a bond or a structure the slab's atoms are marked (s) and the layer's (l), and z is from the slab's highest atom under the layer alone. Atoms count as bonded within 1.22 times the sum of their covalent radii plus 0.1 Å, and hollows of different stacking aren't told apart. Wavenumbers are with the slab held still, so by the reduced mass the stretch of a bond to one of its atoms is too low, by up to about half where that atom is much the lighter. The layer is held still too, so the stretch of a heavy atom's bond to one of its light atoms can be several times too low. The layer's copies are spectators, and whatever the equation names is added to them. Every structure has that same count, which stay whole on the slab but are arranged anew, and its energy is taken against the layer alone, as its own search arranged it, which needn't be the lowest way. What is added can squeeze the spectators into the rest of a small cell, which can cost more than on a wide face at this coverage. Only a metal atom that is added, bare or in a complex, may bond to spectators, and not if one of its ligands is their like. Any other bond to one counts as another species, and so as another step. Whether such a layer would form, or last at a process's temperature, isn't tested here.", "the_layer_alone_in_rev-vdW-DF2": {"copies_by_their_bonds": {"C to 2 Rh": 7, "C to 1 Rh": 2, "C to 3 Rh": 1}}, "known_errors": ["Against 9 binding energies of H, O and small molecules on Ru, Rh and Ir, derived from measurements, the mean absolute error was 0.33 eV (29% of the mean size) in rev-vdW-DF2, 0.49 (43%) in r²SCAN+rVV10, 0.33 (29%) in optB88-vdW and 0.29 (25%) in RPBE. In rev-vdW-DF2, all of them were too strong. RPBE's error is mostly that of NH₃ and two alkanes, which it binds too weakly or not at all. In rev-vdW-DF2, 7 differences between them of over 0.2 eV (0.61 on average) were 25% off, and 100% had the right sign. So rev-vdW-DF2 missed our pass mark (0.2 eV and 25%, with differences under 50% off and 85% right in sign). Trends between faces are barely tested. No measured case had a halogen, a precursor or a large ligand, or was on Mo or a compound.", "That check is of clean faces. Among spectators only two values were checked, water's binding among O on Ru and CO's barrier to burning among O on Rh (with 0.44 of a layer, against the measured 0.5), and the mean absolute error was 0.18 eV (20% of the mean size) in rev-vdW-DF2, 0.33 (37%) in r²SCAN+rVV10, 0.18 (21%) in optB88-vdW and 0.27 (30%) in RPBE. These are too few for a pass.", "A lower arrangement may exist. A fragment that is no step's reactant has seldom had such a start.", "Of 161 random states and tops on covered faces, a search twice as long from another seed found one lower by over 0.1 eV for 29 (18%), by 1.12 eV at most, and only a higher one for 25. It found one for 1 of the 2 that had none.", "In 14 random cases with no spin in the narrower cells, VASP's r²SCAN+rVV10 gave the saddles' heights over their two ends within 0.008 eV of this program's on average (1.0% of their mean size), and 0.04 eV at worst."], "search": "The learned potential PET-MAD relaxed 68 starts, and then 32 changes to the lowest. Some were set aside, as it bonded to a spectator (10 starts); a spectator rose out of contact with the slab (1 start). Another learned potential relaxed the lowest again. DFT relaxed 5 of the proposed structures.", "reaction": "H2O(g) → O* + H2(g)", "its_energy_eV": {"covered": {"rev-vdW-DF2": 0.96, "r²SCAN+rVV10": 0.93, "optB88-vdW": 0.99, "RPBE": 1.65, "range": "0.72 eV, 64% of their mean size (0.06 eV without RPBE)", "signs": "agree"}, "clean": {"rev-vdW-DF2": 0.09, "r²SCAN+rVV10": 0.11, "optB88-vdW": 0.03, "RPBE": 0.37}}, "rise_from_the_clean_face_eV": {"rev-vdW-DF2": 0.87, "r²SCAN+rVV10": 0.82, "optB88-vdW": 0.96, "RPBE": 1.28, "range": "0.46 eV, 47% of their mean size (0.14 eV without RPBE)", "signs": "agree"}, "in_rev-vdW-DF2": {"bonded": "O to 3 Rh", "bonded_on_the_clean_face": "O to 2 Rh", "bonds_to_the_slab_Å": {"O1–Rh(s)": [1.94, 2.0, 2.03]}, "bader_charge_e": -0.7, "work_function_eV": {"the_layer_alone": 6.87, "with_it": 6.97}, "wavenumbers_cm-1": "344 376 494", "to_the_nearest_spectators_Å": ["O1–C(l) 2.84", "O1–C(l) 2.95", "O1–C(l) 3.51"], "structure_Å": "O1 0.00 0.00 0.10; Rh(s) -0.64 -0.92 -1.56; Rh(s) 1.82 -0.06 -0.81; Rh(s) -0.27 1.67 -0.87; C(l) 2.15 -1.84 0.31; C(l) -2.46 -1.13 1.27; C(l) 2.97 1.33 1.39"}, "run_times": ["a search for a fragment's layers with the learned potential PET-MAD (116 atoms): 4,606 s on 16 vCPUs (AMD EPYC).", "anneals by molecular dynamics, and relaxations with a learned potential, and not DFT (92 atoms): 106 s on one shared H100.", "relaxations with a learned potential, and not DFT, 2 runs (92 to 93 atoms): 2 to 4 s each on one shared H100.", "rev-vdW-DF2 relaxation of a slab in our DFT code, 9 runs (92 to 93 atoms): 114 to 341 s each on 16 vCPUs (AMD EPYC, Intel Xeon).", "rev-vdW-DF2 single point on a slab in our DFT code, with a search for lower electronic states, 3 runs (92 to 93 atoms): 31 to 668 s each on 16 vCPUs (AMD EPYC).", "a search for a fragment's poses with the learned potential PET-MAD (73 atoms): 37 s on 16 vCPUs (AMD EPYC).", "a search for a fragment's poses among spectators with the learned potential PET-MAD (93 atoms): 333 s on 16 vCPUs (AMD EPYC).", "r²SCAN+rVV10 single point on a slab in our DFT code, with a search for lower electronic states, 2 runs (92 to 93 atoms): 195 to 217 s each on 16 vCPUs (AMD EPYC).", "optB88-vdW single point on a slab in our DFT code, with a search for lower electronic states, 2 runs (92 to 93 atoms): 137 to 177 s each on 16 vCPUs (Intel Xeon).", "RPBE single point on a slab in our DFT code, with a search for lower electronic states, 2 runs (92 to 93 atoms): 92 to 129 s each on 16 vCPUs (AMD EPYC, Intel Xeon).", "rev-vdW-DF2 force constants of an adsorbate by finite differences in our DFT code (93 atoms): 228 s on 16 vCPUs (Intel Xeon)."]}